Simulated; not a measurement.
{"formula": "MgHfZr6", "space_group": "P4/mmm", "property": "Bader charges", "method": {"name": "r²SCAN, with Bader's analysis of the density", "program": "our DFT code", "known_error": "In our tests on over 100 crystals, our DFT code's and VASP's mean charges of an element differed by 0.01 e in the median, and by about 0.3 e at most, in perchlorates, where our DFT code's match a calculation with all the electrons."}, "notes": ["Sites are numbered by element in the order of the structure's list, and are given only where an element's atoms differ by 0.05 e or more.", "A Bader charge is not an oxidation state: in a salt it's usually smaller, and in an alloy it also counts how the atoms share the space.", "Our own script averages the atoms' charges, and gives any maximum of the density on a bond between two like atoms of a non-metal or metalloid to those atoms.", "Electrons between the atoms, as in an electride, count as an atom's unless the density has a maximum there.", "The values leave out spin–orbit coupling."], "values": {"mean_charges_e": {"Mg": 1.4, "Hf": -0.39, "Zr": -0.17}, "charges_of_unlike_sites_e": {"Zr1": -0.81, "Zr2": 0.38, "Zr3": -0.14}, "mean_basin_volumes_Å3": {"Mg": 7.0, "Hf": 25.5, "Zr": 25.1}}, "structure": {"cell": {"a": 4.508, "c": 9.013}, "sites": [["Mg", "1a", 0, 0, 0], ["Hf", "1b", 0, 0, 0.5], ["Zr", "1c", 0.5, 0.5, 0], ["Zr", "1d", 0.5, 0.5, 0.5], ["Zr", "4i", 0, 0.5, 0.2518]], "relaxed_in": "r²SCAN", "starting_structure": "a calculated one from the Alexandria database"}, "ground_state": {"method": "r²SCAN", "program": "our DFT code", "energy_above_hull_meV_per_atom": 67, "magnetic_order": "none"}, "run_times": {"this_property": ["Our DFT code, r²SCAN single point with Bader charges (8 atoms, 486 k-points): 22 s on 4 vCPUs (AMD EPYC)."]}}